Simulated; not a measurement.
{"formula": "FeNbO4", "space_group": "C2/m", "property": "lattice thermal conductivity", "of": {"temperature_K": 300}, "method": {"name": "the phonons' Boltzmann equation with three-phonon, four-phonon and isotope scattering but none by spins, and wave-like tunnelling between branches, on forces from r²SCAN+U", "program": "The DFT code, phono3py 4.13 and FourPhonon 1.3, with our own scripts for the force constants", "known_error": "In our test of r²SCAN near 300 K on 44 crystals that are bonded in three dimensions, it lay typically 13% above single crystals' measured values and 50% above polycrystals', and one in ten was off by a factor of 2. None of those was a metal or a magnet, or held hydrogen."}, "notes": ["The crystal is taken as perfectly ordered, and any mixing of its elements on one kind of site, as in a solid solution, would usually lower the conductivity, and greatly if their masses differ widely.", "The conductivity is a mean over directions, for the perfect lattice as it is at 0 K, whether or not that survives to this temperature.", "The force constants were fitted to the forces in 58 randomly displaced supercells, with Born charges found by perturbation theory with PBEsol+U, on the crystal as relaxed in that, with a U of 3.5 eV on Fe.", "The strongest bonds set the cubic forces' share, which says little of a loosely held atom.", "The carriers' medians are weighted by the heat that each mode carries, and that of the free path needn't be the product of the other two. These medians follow whichever modes still carry the heat, so more scattering can raise them.", "Branches are counted from the lowest at each wavevector.", "The phonons' mesh has 910 wavevectors, and a listed mode's share of the heat is that of all its equivalent wavevectors together. The modes nearest Γ also stand for the longer waves that the mesh misses, so their shares, and those of the lowest frequencies, depend on the mesh.", "Tunnelling between branches is in the conductivity, and is left out of the shares of the heat and of the medians.", "The grains' walls are taken to scatter every phonon. The values by axis within one grain have the bulk crystal's tunnelling.", "The heat capacity and the diffusivity too are the vibrations' alone.", "Wavevectors q are in the reciprocal axes of the conventional cell.", "The remaining notes are on the crystal's structure and ground state.", "In our tests on oxides, the gap in r²SCAN with a U missed measured ones by 0.5 eV on average, and was about as often too wide as too narrow.", "r²SCAN+U can choose the wrong magnetic order, or give one to a crystal that really has none."], "structure": {"cell": {"a": 12.549, "b": 3.838, "c": 6.694, "beta": 107.55}, "sites": [["Fe", "4i", 0.1985, 0, 0.3103], ["Nb", "4i", 0.1032, 0, 0.7279], ["O", "4i", 0.054, 0, 0.3657], ["O", "4i", 0.137, 0, 0.0091], ["O", "4i", 0.2568, 0, 0.6472], ["O", "4i", 0.3651, 0, 0.2988]], "relaxed_in": "r²SCAN+U (U = 2.5 eV on Fe)", "starting_structure": "a calculated one from the Materials Project"}, "values": {"conductivity_W_per_m_K": 8.8, "conductivity_by_axis_W_per_m_K": {"a": 7.9, "b": 11, "c": 7.1}, "isotopically_pure_conductivity_W_per_m_K": 8.8, "conductivity_in_100_nm_grains_W_per_m_K": 5.5, "conductivity_by_axis_within_one_100_nm_grain_W_per_m_K": {"a": 4.5, "b": 7.7, "c": 4.2}, "frequency_below_which_heat_is_carried_in_100_nm_grains_cm-1": {"50%": 96, "90%": 329}, "percent_of_heat_by_the_lowest_three_branches_in_100_nm_grains": 64, "lattice_thermal_diffusivity_mm2_per_s": 3.6, "isochoric_heat_capacity_MJ_per_m3_K": 2.45, "heat_carriers": {"median_free_path_nm": 49, "median_speed_km_per_s": 3.3, "median_lifetime_ps": 11, "percent_of_heat_capacity_that_carries_half_the_heat": 0.83}, "frequency_below_which_heat_is_carried_cm-1": {"50%": 69, "90%": 258}, "percent_of_heat_by_frequency_cm-1": {"0 to 50": 33, "50 to 100": 35, "100 to 150": 14, "150 to 200": 4, "200 to 250": 3, "250 to 300": 3, "300 to 350": 2, "350 to 400": 1, "over 400": 4}, "percent_of_heat_by_branch": {"1": 39, "2": 23, "3": 16, "4": 4, "5": 2, "6": 1, "7 to 36": 16}, "modes_that_carry_the_most_heat": [{"branch": 1, "at": "q = (1/5, 0, 0)", "equivalent_wavevectors": 2, "frequency_cm-1": 18, "speed_km_per_s": 3.2, "lifetime_ps": 440, "percent_of_heat": 4.7}, {"branch": 1, "at": "q = (0, 1/13, 0)", "equivalent_wavevectors": 2, "frequency_cm-1": 20, "speed_km_per_s": 3.0, "lifetime_ps": 220, "percent_of_heat": 2.8}, {"branch": 2, "at": "q = (0, 1/13, 0)", "equivalent_wavevectors": 2, "frequency_cm-1": 21, "speed_km_per_s": 3.4, "lifetime_ps": 160, "percent_of_heat": 2.6}, {"branch": 1, "at": "q = (0, 1/13, 1/7)", "equivalent_wavevectors": 4, "frequency_cm-1": 32, "speed_km_per_s": 3.3, "lifetime_ps": 86, "percent_of_heat": 2.2}, {"branch": 2, "at": "q = (0, 0, 1/7)", "equivalent_wavevectors": 2, "frequency_cm-1": 24, "speed_km_per_s": 3.1, "lifetime_ps": 150, "percent_of_heat": 2.1}, {"branch": 1, "at": "q = (1/5, 0, −1/7)", "equivalent_wavevectors": 2, "frequency_cm-1": 26, "speed_km_per_s": 3.2, "lifetime_ps": 120, "percent_of_heat": 1.8}, {"branch": 1, "at": "q = (0, 0, 1/7)", "equivalent_wavevectors": 2, "frequency_cm-1": 22, "speed_km_per_s": 2.9, "lifetime_ps": 150, "percent_of_heat": 1.8}, {"branch": 1, "at": "q = (1/5, 1/13, 0)", "equivalent_wavevectors": 4, "frequency_cm-1": 30, "speed_km_per_s": 3.9, "lifetime_ps": 50, "percent_of_heat": 1.7}], "heat_capacity_weighted_anharmonic_linewidth_percent_of_frequency": 2.3, "cubic_forces_at_classical_thermal_displacements_percent_of_harmonic": 14, "four_phonon_percent_of_heat_carrying_phonons_scattering": 6, "tunnelling_percent_of_conductivity": 6}, "ground_state": {"method": "r²SCAN+U", "program": "dft", "energy_above_hull_meV_per_atom": 0, "magnetic_order": "antiferromagnetic"}, "notes_on_the_results": {"notes": ["The forces are those of the antiferromagnetic state that was calculated, at 0 K. Its spins then have less symmetry than the crystal, so the fit averages the force constants over their domains, and misses the harmonic forces by 0.9%. Heat that the spins carry is left out, and so is their scattering of phonons. That scattering would lower the lattice's part, above all where the spins are disordered. In our test at 300 K, MnF₂, MnO and MnTe, and NiO and Fe₂O₃ with a U, came out at 0.7 to 1.4 times their measured conductivities, but Cr₂O₃ at 3.4 times.", "The conductivity would be 6% higher without four-phonon scattering, and unchanged in the relaxation-time approximation.", "Our own correction for the longest sound waves, which phono3py's mesh samples poorly, gives 13% of the conductivity.", "Tunnelling isn't calculated again for the mean values without four-phonon scattering, with one isotope of each element and in grains, but is held at 0.50 W/(m K).", "By the fitted force constants, the lowest optical mode at Γ is 99 cm⁻¹, moving the atoms mostly along b, with 82% of its kinetic energy on Nb and 11% on O; and the lowest mode of the waves that double the cell, at q = (0, 0, 1/2), is 55 cm⁻¹, moving the atoms mostly along b, with 52% of its kinetic energy on Nb, 25% on O and 22% on Fe.", "A separate calculation of its harmonic spectrum, by frozen waves, found no imaginary mode at its own wavevectors."]}, "run_times": {"this_property": ["Drawing of randomly displaced supercells: 3 s on 4 vCPUs (AMD EPYC).", "r²SCAN+U single point, 62 runs (spin-polarised): from 14 s (72 atoms, 4 k-points) to 82 s (120 atoms, 2×2×2 k-mesh) on 16 vCPUs (AMD EPYC), summing to 33 min.", "PBEsol+U single point, 2 runs (24 atoms, spin-polarised): 9 s (36 k-points) and 18 s (144 k-points) on 16 vCPUs (AMD EPYC).", "PBEsol+U relaxation (24 atoms, 36 k-points, spin-polarised, 6 steps): 12 s on 16 vCPUs (AMD EPYC).", "PBEsol+U single point with band energies, 3 runs (24 atoms, 144 k-points, spin-polarised): from 20 s (bands at 15 k-points) to 33 s (bands at 102 k-points) on 16 vCPUs (AMD EPYC), summing to 77 s.", "PBEsol+U DFPT permittivity and Born charges with their ground state (24 atoms, 48 k-points, 4×4×4 k-mesh for the field's response in a reduced basis, spin-polarised): 4.7 min on 16 vCPUs (AMD EPYC).", "phono3py and FourPhonon, phonon Boltzmann transport with three-phonon scattering and randomly sampled four-phonon processes, after a fit of force constants to given forces (12 atoms, 910 three-phonon q-points): 8.0 min on 16 vCPUs (AMD EPYC).", "Together these used 13 vCPU-hours."]}}